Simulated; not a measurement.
{"formula": "ScTi4Fe5", "space_group": "P4/mmm", "property": "orbital make-up of the electronic states", "method": {"name": "r²SCAN, with Löwdin's projections of the states", "program": "our DFT code", "known_error": "In our tests on 61 crystals, our DFT code and VASP agreed within 0.05 eV on a centre and 1 point on a share nine times in ten, but another choice of orbitals often changes a share by 10 to 60% of itself, and typically moves a centre by 0.1 eV, or by 0.3 for an early metal's d and 0.7 for a metal's p."}, "notes": ["Our DFT code projects the states on free atoms' orbitals, made orthogonal by Löwdin's method, and our own script averages over energy, so counts and shares are approximate.", "A shell's centre is the mean energy of the middle 80% of its filled states, over all its element's atoms, and its marks are the means around their 10% and 90% points. Its count includes its share of the bonds, so a formally empty shell has one too.", "Energies are from the Fermi level, and states are counted down to −12 eV, or −17 for Sc 3d and Ti 3d. A shell may have gaps between its marks, so its centre is a mean and needn't be a level. Weight in a distant band can pull a mark far out, and the centre too.", "Densities of states are of both spins, and are converged to about 5%, except beside narrow peaks and in dips. Those at the Fermi level are averaged over about 0.1 eV, so beside a steep edge they take in its tail.", "The rest of the states lies in shells that aren't named, such as most elements' outer s, or in no orbital, as between the atoms. Most metals' empty p shells aren't projected on, so their neighbours' counts and shares take in part of that weight.", "The d shell of Sc is wide enough to take in part of the neighbours' states, so its weight in the filled states and at the Fermi level can be too high.", "The remaining notes are on the crystal's structure and ground state.", "r²SCAN puts the magnetic metals Cr, Fe and Co too low in energy beside many of their compounds, so one that has been made can seem unstable, most of all where that element is among its competing phases."], "structure": {"cell": {"a": 2.961, "c": 14.916}, "sites": [["Sc", "1a", 0, 0, 0], ["Ti", "2g", 0, 0, 0.2033], ["Ti", "2g", 0, 0, 0.4013], ["Fe", "1d", 0.5, 0.5, 0.5], ["Fe", "2h", 0.5, 0.5, 0.1134], ["Fe", "2h", 0.5, 0.5, 0.3059]], "relaxed_in": "r²SCAN", "starting_structure": "a calculated one from the Alexandria database"}, "values": {"filled_shells": {"Sc 3d": {"electrons_per_atom": 2.0, "centre_eV": -1.66, "lower_mark_eV": -3.2, "upper_mark_eV": -0.6}, "Ti 3d": {"electrons_per_atom": 2.9, "centre_eV": -2.05, "lower_mark_eV": -3.5, "upper_mark_eV": -0.8}, "Fe 3d": {"electrons_per_atom": 7.0, "centre_eV": -1.56, "lower_mark_eV": -2.9, "upper_mark_eV": -0.6}}, "states_at_the_fermi_level_per_eV_per_atom": 0.21, "mean_states_per_eV_per_atom_in_ranges_from_the_fermi_level": {"−1.5 to 0 eV": 1.62, "−0.3 to 0 eV": 0.3, "0 to 0.3 eV": 0.19, "0 to 1.5 eV": 0.79}, "shares_at_the_fermi_level_percent": {"Fe 3d": 37, "Ti 3d": 18, "Sc 3d": 6, "the rest": 38}, "states_at_the_fermi_level_per_eV_per_atom_of_its_element": {"Sc 3d": 0.13, "Ti 3d": 0.097, "Fe 3d": 0.15}}, "ground_state": {"method": "r²SCAN", "program": "our DFT code", "energy_above_hull_meV_per_atom": 59, "magnetic_order": "none"}, "notes_on_the_results": {"notes": ["Within 1.5 eV of the Fermi level the density of states, per eV and atom and averaged over about 0.1 eV, is highest (2.61) at −0.95 eV. It stays above half of that from −2.08 to −0.48 eV, which reaches beyond those 1.5 eV. Within 1.5 eV of the Fermi level it is lowest (0.16) at +0.55 eV."]}, "run_times": {"this_property": ["Our DFT code, r²SCAN single point with density of states (10 atoms, 432 k-points, 2,420-point k-mesh for the density of states): 17 s on 16 vCPUs (AMD EPYC)."]}}